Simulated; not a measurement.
{"formula": "Pd8Te", "space_group": "I4/mmm", "property": "Bader charges", "method": {"name": "r²SCAN, with Bader's analysis of the density", "program": "our DFT code", "known_error": "In our tests on over 100 crystals, our DFT code's and VASP's mean charges of an element differed by 0.01 e in the median, and by about 0.3 e at most, in perchlorates, where our DFT code's match a calculation with all the electrons."}, "notes": ["A Bader charge is not an oxidation state: in a salt it's usually smaller, and in an alloy it also counts how the atoms share the space.", "Our own script averages the atoms' charges, and gives any maximum of the density on a bond between two like atoms of a non-metal or metalloid to those atoms.", "Electrons between the atoms, as in an electride, count as an atom's unless the density has a maximum there.", "The values leave out spin–orbit coupling."], "values": {"mean_charges_e": {"Pd": -0.06, "Te": 0.48}, "mean_basin_volumes_Å3": {"Pd": 15.3, "Te": 17.9}}, "structure": {"cell": {"a": 8.32, "c": 4.049}, "sites": [["Pd", "8h", 0.3314, 0.3314, 0], ["Pd", "8i", 0.3343, 0, 0], ["Te", "2a", 0, 0, 0]], "relaxed_in": "r²SCAN", "starting_structure": "a calculated one from the Alexandria database"}, "ground_state": {"method": "r²SCAN", "program": "our DFT code", "energy_above_hull_meV_per_atom": 12, "magnetic_order": "none"}, "run_times": {"this_property": ["Our DFT code, r²SCAN single point with Bader charges (9 atoms, 648 k-points): 22 s on 4 vCPUs (AMD EPYC)."]}}